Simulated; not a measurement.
{"material": "amorphous Sc₀.₆Zr₀.₄O₁.₇ on GaN", "family": "amorphous insulators on GaN and silicon carbide", "design": {"channel": "GaN", "host": "Sc", "guest": "Zr", "share": 0.4, "nitrogen": 0}, "what": "one periodic stack of amorphous Sc₀.₆Zr₀.₄O₁.₇ and GaN(0001), with two interfaces", "formula": "Ga120Sc24Zr16H18N120O77", "method": "Quenched from the melt with the learned potential PET-MAD, and partly relaxed in r²SCAN with the channel's inner planes held. The barriers use this stack's line-up, HSE06 edges for the channel, and dielectric-dependent PBE0 edges for the vibrating glass. The channel is two mirrored halves, whose backs are capped with hydrogen and face each other across a gap.", "check_against_measurements": {"summary": "Barriers for holes were compared with 18 photoemission values from three groups, mostly of simple oxides on GaN. A change of insulator within one group's values was 0.63 eV off, against 1.03 eV for predicting no change, but among the metal oxides alone it was hardly better than predicting no change. Barriers for electrons failed the same check (1.6 eV off, no better than no change), and oxynitrides, the interface's own dipole and the other properties are unchecked.", "properties": {"barrier for holes": {"bar": "missed, with an error in a change of 0.63 eV, where 0.5 was allowed and predicting no change gives 1.03", "least_change_taken_as_resolved": "0.65 eV"}}, "failed": {"barrier for electrons": "an error in a change of 1.63 eV, against a bar of 0.50 and 1.60 for predicting no change"}}, "known_limit": "Against 12 measured cases on GaN and SiC, ten of this method's conduction edges were within about 0.8 eV, as often high as low. MgO's was about 3 eV too low, and that of an oxide of Al and Ti 1.5 eV too high. So a change in the barrier for electrons between insulators was no better than predicting none.", "caveats": ["By our own rule, a cell is partly crystallised if its cations' strongest Bragg peak is over half a perfect crystal's. Glassy ones have 0.15 to 0.4 of it, and some lie between.", "The hybrid's gaps of these glasses can miss those of real films by about 2 eV either way. Silica's is 9.9 eV against a measured 8.9 (Afanas'ev and Stesmans, 2000), and MgO's barriers on GaN are 2.3 eV for holes and 0.1 for electrons, against a measured 1.2 and 2.8 (Supardan and colleagues, 2019)."], "quench_ps": 14.1, "partly_crystallised": false, "strongest_bragg_peak_of_the_cations": 0.314, "barriers_ev": {"electrons": 1.636, "holes": 0.846}, "r2scan_gap_at_one_k_point_ev": 2.281, "largest_force_left_ev_angstrom": 0.092, "structure_from_learned_potential": {"lattice_angstrom": [[9.567, 5.524, 0.0], [-9.567, 5.524, 0.0], [0.0, 0.0, 44.527]], "sites_fractional": [["Ga", 0.0041, 0.5038, 0.6299], ["Ga", 0.1708, 0.8362, 0.6273], ["Ga", 0.0021, 0.0023, 0.6285], ["Ga", 0.1698, 0.3366, 0.6289], ["Ga", 0.3369, 0.6717, 0.6304], ["Ga", 0.3398, 0.1703, 0.6295], ["Ga", 0.5041, 0.5083, 0.6302], ["Ga", 0.6691, 0.8385, 0.6315], ["Ga", 0.5018, 0.005, 0.6308], ["Ga", 0.6674, 0.3393, 0.6304], ["Ga", 0.8406, 0.6738, 0.6295], ["Ga", 0.8356, 0.1717, 0.6297], ["N", 0.17, 0.6669, 0.6149], ["N", 0.3369, 0.0041, 0.6147], ["N", 0.1712, 0.1701, 0.6155], ["N", 0.3369, 0.5051, 0.616], ["N", 0.5032, 0.8381, 0.6164], ["N", 0.5036, 0.3412, 0.6159], ["N", 0.6727, 0.6742, 0.6161], ["N", 0.8338, 0.0035, 0.6158], ["N", 0.6679, 0.1724, 0.6164], ["N", 0.8364, 0.5034, 0.6161], ["N", 0.004, 0.8373, 0.6147], ["N", 0.0027, 0.3367, 0.6155], ["Ga", 0.1672, 0.666, 0.5714], ["Ga", 0.3343, 0.0008, 0.5713], ["Ga", 0.1675, 0.1671, 0.5717], ["Ga", 0.3341, 0.5009, 0.5719], ["Ga", 0.5006, 0.834, 0.5723], ["Ga", 0.5006, 0.3345, 0.5719], ["Ga", 0.6676, 0.6681, 0.5721], ["Ga", 0.8327, 0.0, 0.5719], ["Ga", 0.6665, 0.1673, 0.5722], ["Ga", 0.8337, 0.5002, 0.572], ["Ga", 0.0002, 0.8337, 0.5711], ["Ga", 0.0002, 0.3337, 0.5717], ["N", 0.0, 0.5, 0.5574], ["N", 0.1667, 0.8333, 0.5574], ["N", 0.0, 0.0, 0.5574], ["N", 0.1667, 0.3333, 0.5574], ["N", 0.3333, 0.6667, 0.5574], ["N", 0.3333, 0.1667, 0.5574], ["N", 0.5, 0.5, 0.5574], ["N", 0.6667, 0.8333, 0.5574], ["N", 0.5, 0.0, 0.5574], ["N", 0.6667, 0.3333, 0.5574], ["N", 0.8333, 0.6667, 0.5574], ["N", 0.8333, 0.1667, 0.5574], ["Ga", 0.0, 0.5, 0.5135], ["Ga", 0.1667, 0.8333, 0.5135], ["Ga", 0.0, 0.0, 0.5135], ["Ga", 0.1667, 0.3333, 0.5135], ["Ga", 0.3333, 0.6667, 0.5135], ["Ga", 0.3333, 0.1667, 0.5135], ["Ga", 0.5, 0.5, 0.5135], ["Ga", 0.6667, 0.8333, 0.5135], ["Ga", 0.5, 0.0, 0.5135], ["Ga", 0.6667, 0.3333, 0.5135], ["Ga", 0.8333, 0.6667, 0.5135], ["Ga", 0.8333, 0.1667, 0.5135], ["N", 0.1667, 0.6667, 0.4991], ["N", 0.3333, 1.0, 0.4991], ["N", 0.1667, 0.1667, 0.4991], ["N", 0.3333, 0.5, 0.4991], ["N", 0.5, 0.8333, 0.4991], ["N", 0.5, 0.3333, 0.4991], ["N", 0.6667, 0.6667, 0.4991], ["N", 0.8333, 1.0, 0.4991], ["N", 0.6667, 0.1667, 0.4991], ["N", 0.8333, 0.5, 0.4991], ["N", 0.0, 0.8333, 0.4991], ["N", 1.0, 0.3333, 0.4991], ["Ga", 0.1667, 0.6667, 0.4551], ["Ga", 0.3333, 1.0, 0.4551], ["Ga", 0.1667, 0.1667, 0.4551], ["Ga", 0.3333, 0.5, 0.4551], ["Ga", 0.5, 0.8333, 0.4551], ["Ga", 0.5, 0.3333, 0.4551], ["Ga", 0.6667, 0.6667, 0.4551], ["Ga", 0.8333, 1.0, 0.4551], ["Ga", 0.6667, 0.1667, 0.4551], ["Ga", 0.8333, 0.5, 0.4551], ["Ga", 0.0, 0.8333, 0.4551], ["Ga", 1.0, 0.3333, 0.4551], ["N", 0.0, 0.5, 0.4408], ["N", 0.1667, 0.8333, 0.4408], ["N", 0.0, 0.0, 0.4408], ["N", 0.1667, 0.3333, 0.4408], ["N", 0.3333, 0.6667, 0.4408], ["N", 0.3333, 0.1667, 0.4408], ["N", 0.5, 0.5, 0.4408], ["N", 0.6667, 0.8333, 0.4408], ["N", 0.5, 0.0, 0.4408], ["N", 0.6667, 0.3333, 0.4408], ["N", 0.8333, 0.6667, 0.4408], ["N", 0.8333, 0.1667, 0.4408], ["Ga", 0.0, 0.5, 0.3968], ["Ga", 0.1667, 0.8333, 0.3968], ["Ga", 0.0, 0.0, 0.3968], ["Ga", 0.1667, 0.3333, 0.3968], ["Ga", 0.3333, 0.6667, 0.3968], ["Ga", 0.3333, 0.1667, 0.3968], ["Ga", 0.5, 0.5, 0.3968], ["Ga", 0.6667, 0.8333, 0.3968], ["Ga", 0.5, 0.0, 0.3968], ["Ga", 0.6667, 0.3333, 0.3968], ["Ga", 0.8333, 0.6667, 0.3968], ["Ga", 0.8333, 0.1667, 0.3968], ["N", 0.1667, 0.6667, 0.3824], ["N", 0.3333, 1.0, 0.3824], ["N", 0.1667, 0.1667, 0.3824], ["N", 0.3333, 0.5, 0.3824], ["N", 0.5, 0.8333, 0.3824], ["N", 0.5, 0.3333, 0.3824], ["N", 0.6667, 0.6667, 0.3824], ["N", 0.8333, 1.0, 0.3824], ["N", 0.6667, 0.1667, 0.3824], ["N", 0.8333, 0.5, 0.3824], ["N", 0.0, 0.8333, 0.3824], ["N", 1.0, 0.3333, 0.3824], ["H", 0.3333, 1.0, 0.3595], ["H", 0.1667, 0.1667, 0.3595], ["H", 0.3333, 0.5, 0.3595], ["H", 0.5, 0.8333, 0.3595], ["H", 0.6667, 0.6667, 0.3595], ["H", 0.6667, 0.1667, 0.3595], ["H", 0.8333, 0.5, 0.3595], ["H", 0.0, 0.8333, 0.3595], ["H", 1.0, 0.3333, 0.3595], ["Ga", 0.0017, 0.4989, 0.001], ["Ga", 0.1686, 0.8301, 0.0013], ["Ga", 0.0014, 0.9989, 0.9985], ["Ga", 0.168, 0.3295, 0.0], ["Ga", 0.3353, 0.6627, 0.9999], ["Ga", 0.3336, 0.1633, 0.0008], ["Ga", 0.5021, 0.4977, 0.9989], ["Ga", 0.6658, 0.8277, 0.0005], ["Ga", 0.5039, 0.9971, 0.0005], ["Ga", 0.6681, 0.3314, 0.9994], ["Ga", 0.8334, 0.6648, 0.9991], ["Ga", 0.834, 0.1639, 0.0], ["N", 0.1687, 0.6633, 0.0149], ["N", 0.3363, 0.9978, 0.0146], ["N", 0.1678, 0.164, 0.0145], ["N", 0.3354, 0.4966, 0.014], ["N", 0.4995, 0.8299, 0.0146], ["N", 0.5015, 0.331, 0.0139], ["N", 0.6675, 0.6618, 0.0146], ["N", 0.8334, 0.9968, 0.0137], ["N", 0.6679, 0.1657, 0.0144], ["N", 0.8341, 0.4983, 0.0139], ["N", 0.0006, 0.831, 0.0134], ["N", 0.0014, 0.3315, 0.0143], ["Ga", 0.1672, 0.6662, 0.0586], ["Ga", 0.3341, 0.9999, 0.0584], ["Ga", 0.1666, 0.1662, 0.0583], ["Ga", 0.3339, 0.4996, 0.058], ["Ga", 0.4999, 0.8328, 0.0584], ["Ga", 0.5005, 0.3335, 0.058], ["Ga", 0.6667, 0.6657, 0.0582], ["Ga", 0.8336, 0.9996, 0.0579], ["Ga", 0.667, 0.1669, 0.0583], ["Ga", 0.8333, 0.5, 0.0581], ["Ga", 0.9997, 0.8331, 0.0578], ["Ga", 0.0003, 0.3331, 0.0583], ["N", 0.0, 0.5, 0.0727], ["N", 0.1667, 0.8333, 0.0727], ["N", 0.0, 0.0, 0.0727], ["N", 0.1667, 0.3333, 0.0727], ["N", 0.3333, 0.6667, 0.0727], ["N", 0.3333, 0.1667, 0.0727], ["N", 0.5, 0.5, 0.0727], ["N", 0.6667, 0.8333, 0.0727], ["N", 0.5, 0.0, 0.0727], ["N", 0.6667, 0.3333, 0.0727], ["N", 0.8333, 0.6667, 0.0727], ["N", 0.8333, 0.1667, 0.0727], ["Ga", 0.0, 0.5, 0.1167], ["Ga", 0.1667, 0.8333, 0.1167], ["Ga", 0.0, 0.0, 0.1167], ["Ga", 0.1667, 0.3333, 0.1167], ["Ga", 0.3333, 0.6667, 0.1167], ["Ga", 0.3333, 0.1667, 0.1167], ["Ga", 0.5, 0.5, 0.1167], ["Ga", 0.6667, 0.8333, 0.1167], ["Ga", 0.5, 0.0, 0.1167], ["Ga", 0.6667, 0.3333, 0.1167], ["Ga", 0.8333, 0.6667, 0.1167], ["Ga", 0.8333, 0.1667, 0.1167], ["N", 0.1667, 0.6667, 0.131], ["N", 0.3333, 1.0, 0.131], ["N", 0.1667, 0.1667, 0.131], ["N", 0.3333, 0.5, 0.131], ["N", 0.5, 0.8333, 0.131], ["N", 0.5, 0.3333, 0.131], ["N", 0.6667, 0.6667, 0.131], ["N", 0.8333, 1.0, 0.131], ["N", 0.6667, 0.1667, 0.131], ["N", 0.8333, 0.5, 0.131], ["N", 0.0, 0.8333, 0.131], ["N", 1.0, 0.3333, 0.131], ["Ga", 0.1667, 0.6667, 0.175], ["Ga", 0.3333, 1.0, 0.175], ["Ga", 0.1667, 0.1667, 0.175], ["Ga", 0.3333, 0.5, 0.175], ["Ga", 0.5, 0.8333, 0.175], ["Ga", 0.5, 0.3333, 0.175], ["Ga", 0.6667, 0.6667, 0.175], ["Ga", 0.8333, 1.0, 0.175], ["Ga", 0.6667, 0.1667, 0.175], ["Ga", 0.8333, 0.5, 0.175], ["Ga", 0.0, 0.8333, 0.175], ["Ga", 1.0, 0.3333, 0.175], ["N", 0.0, 0.5, 0.1894], ["N", 0.1667, 0.8333, 0.1894], ["N", 0.0, 0.0, 0.1894], ["N", 0.1667, 0.3333, 0.1894], ["N", 0.3333, 0.6667, 0.1894], ["N", 0.3333, 0.1667, 0.1894], ["N", 0.5, 0.5, 0.1894], ["N", 0.6667, 0.8333, 0.1894], ["N", 0.5, 0.0, 0.1894], ["N", 0.6667, 0.3333, 0.1894], ["N", 0.8333, 0.6667, 0.1894], ["N", 0.8333, 0.1667, 0.1894], ["Ga", 0.0, 0.5, 0.2333], ["Ga", 0.1667, 0.8333, 0.2333], ["Ga", 0.0, 0.0, 0.2333], ["Ga", 0.1667, 0.3333, 0.2333], ["Ga", 0.3333, 0.6667, 0.2333], ["Ga", 0.3333, 0.1667, 0.2333], ["Ga", 0.5, 0.5, 0.2333], ["Ga", 0.6667, 0.8333, 0.2333], ["Ga", 0.5, 0.0, 0.2333], ["Ga", 0.6667, 0.3333, 0.2333], ["Ga", 0.8333, 0.6667, 0.2333], ["Ga", 0.8333, 0.1667, 0.2333], ["N", 0.1667, 0.6667, 0.2477], ["N", 0.3333, 1.0, 0.2477], ["N", 0.1667, 0.1667, 0.2477], ["N", 0.3333, 0.5, 0.2477], ["N", 0.5, 0.8333, 0.2477], ["N", 0.5, 0.3333, 0.2477], ["N", 0.6667, 0.6667, 0.2477], ["N", 0.8333, 1.0, 0.2477], ["N", 0.6667, 0.1667, 0.2477], ["N", 0.8333, 0.5, 0.2477], ["N", 0.0, 0.8333, 0.2477], ["N", 1.0, 0.3333, 0.2477], ["H", 0.3333, 1.0, 0.2706], ["H", 0.1667, 0.1667, 0.2706], ["H", 0.3333, 0.5, 0.2706], ["H", 0.5, 0.8333, 0.2706], ["H", 0.6667, 0.6667, 0.2706], ["H", 0.6667, 0.1667, 0.2706], ["H", 0.8333, 0.5, 0.2706], ["H", 0.0, 0.8333, 0.2706], ["H", 1.0, 0.3333, 0.2706], ["Sc", 0.1748, 0.1652, 0.6895], ["Zr", 0.9682, 0.1984, 0.7566], ["Zr", 0.1856, 0.6688, 0.932], ["O", 0.4614, 0.824, 0.7278], ["Sc", 0.8398, 0.5059, 0.933], ["O", 0.5472, 0.4103, 0.7291], ["Zr", 0.1456, 0.4722, 0.8088], ["Sc", 0.7877, 0.859, 0.8672], ["Sc", 0.2524, 0.7363, 0.7616], ["O", 0.2634, 0.8879, 0.7875], ["O", 0.1971, 0.8251, 0.9602], ["O", 0.6428, 0.6667, 0.8458], ["O", 0.8347, 0.1776, 0.6713], ["O", 0.5319, 0.3614, 0.8397], ["O", 1.0, 0.3275, 0.8415], ["O", 0.6723, 0.1982, 0.8435], ["Zr", 0.1628, 0.4815, 0.6996], ["O", 0.1512, 0.6028, 0.8429], ["O", 0.1845, 0.1741, 0.8395], ["O", 0.5202, 0.9993, 0.9581], ["O", 0.9959, 0.9914, 0.8867], ["O", 0.5344, 0.5487, 0.6714], ["O", 0.0019, 0.0109, 0.6696], ["O", 0.6654, 0.6781, 0.7243], ["Zr", 0.8759, 0.4811, 0.7663], ["O", 0.033, 0.1387, 0.7204], ["Sc", 0.5453, 0.2138, 0.8097], ["O", 0.4151, 0.0324, 0.7302], ["Zr", 0.5395, 0.0353, 0.8664], ["O", 0.6608, 0.7455, 0.7872], ["O", 0.3925, 0.0398, 0.8377], ["O", 0.4875, 0.849, 0.844], ["O", 0.1623, 0.3259, 0.9583], ["Zr", 0.3324, 0.8708, 0.6984], ["Sc", 0.2421, 0.0196, 0.7546], ["O", 0.9097, 0.3217, 0.7845], ["Sc", 0.4889, 0.3185, 0.9315], ["O", 0.0793, 0.5842, 0.7797], ["Zr", 0.5121, 0.7003, 0.7021], ["O", 0.0211, 0.6414, 0.9039], ["O", 0.8187, 0.6505, 0.9571], ["Sc", 0.3282, 0.4767, 0.9304], ["O", 0.6359, 0.0219, 0.903], ["Sc", 0.4881, 0.2171, 0.707], ["O", 0.346, 0.6745, 0.6729], ["O", 0.4871, 0.6355, 0.9109], ["O", 0.3173, 0.4897, 0.8306], ["Sc", 0.0232, 0.6933, 0.6983], ["O", 0.6393, 0.7916, 0.9605], ["O", 0.3526, 0.1823, 0.7916], ["Sc", 0.3576, 0.3377, 0.8216], ["Sc", 0.0118, 0.1553, 0.8617], ["Sc", 0.4981, 0.6784, 0.8187], ["O", 0.8801, 0.0608, 0.7894], ["Sc", 0.6829, 0.1729, 0.9322], ["O", 0.1579, 0.4978, 0.9083], ["Sc", 0.6023, 0.0471, 0.7459], ["O", 0.8522, 0.5263, 0.7213], ["O", 0.4815, 0.0053, 0.6716], ["O", 0.016, 0.014, 0.958], ["O", 0.3276, 0.6458, 0.9579], ["O", 0.7761, 0.0527, 0.7325], ["Sc", 0.2964, 0.8069, 0.8281], ["O", 0.6653, 0.3579, 0.6731], ["Sc", 0.8254, 0.3285, 0.6969], ["Sc", 0.341, 0.3646, 0.7509], ["O", 0.1897, 0.976, 0.9094], ["O", 0.6683, 0.8496, 0.674], ["Zr", 0.1786, 0.0033, 0.8212], ["O", 0.8346, 0.1828, 0.9589], ["Zr", 0.6902, 0.523, 0.8626], ["O", 0.7165, 0.8524, 0.9077], ["O", 0.8566, 0.5111, 0.8518], ["O", 0.1688, 0.3364, 0.7753], ["Zr", 0.347, 0.9948, 0.9343], ["O", 0.6716, 0.3341, 0.9568], ["O", 0.9905, 0.3668, 0.7252], ["O", 0.2958, 0.1911, 0.7272], ["O", 0.3401, 0.1515, 0.9588], ["O", 0.0051, 0.5092, 0.9584], ["O", 0.6849, 0.4031, 0.7832], ["O", 0.3178, 0.3019, 0.9122], ["O", 0.3493, 0.8327, 0.9098], ["Zr", 0.6793, 0.6771, 0.9281], ["O", 0.4618, 0.4766, 0.7854], ["Zr", 0.1245, 0.1173, 0.9236], ["O", 0.8581, 0.675, 0.6714], ["Sc", 0.0016, 0.3275, 0.9358], ["O", 0.9517, 0.8892, 0.833], ["O", 0.6213, 0.0997, 0.7881], ["Sc", 0.5391, 0.8376, 0.927], ["O", 0.6522, 0.4733, 0.9075], ["O", 0.1766, 0.3392, 0.6708], ["O", 0.4983, 0.4842, 0.9567], ["O", 0.0087, 0.5007, 0.6721], ["O", 0.0808, 0.9821, 0.7804], ["Sc", 0.8787, 0.8701, 0.7929], ["Sc", 0.7982, 0.1584, 0.816], ["O", 0.1734, 0.8133, 0.6678], ["Zr", 0.6544, 0.5773, 0.7669], ["O", 0.4999, 0.1539, 0.9082], ["Sc", 0.0353, 0.8268, 0.8831], ["O", 0.0311, 0.22, 0.9039], ["O", 0.1495, 0.8407, 0.8478], ["O", 0.1822, 0.6597, 0.7178], ["O", 0.3406, 0.5118, 0.7219], ["O", 0.861, 0.6691, 0.7747], ["O", 0.8533, 0.3499, 0.9085], ["O", 0.3354, 0.6822, 0.7947], ["O", 0.8231, 0.7088, 0.8893], ["Sc", 0.8472, 0.0261, 0.6937], ["O", 0.6708, 0.2323, 0.7251], ["Zr", 0.6846, 0.5377, 0.6957], ["Zr", 0.9978, 0.4779, 0.8719], ["O", 0.1514, 0.8633, 0.7239], ["O", 0.3493, 0.1776, 0.6707], ["O", 0.8104, 0.0399, 0.8494]]}, "structure_after_r2scan": {"lattice_angstrom": [[9.567, 5.524, 0.0], [-9.567, 5.524, 0.0], [0.0, 0.0, 44.527]], "sites_fractional": [["Ga", 0.002, 0.503, 0.6303], ["Ga", 0.1696, 0.8359, 0.6285], ["Ga", 0.0004, 0.0014, 0.6287], ["Ga", 0.1685, 0.3364, 0.6288], ["Ga", 0.3354, 0.6707, 0.6305], ["Ga", 0.3384, 0.1698, 0.6299], ["Ga", 0.5029, 0.5075, 0.6301], ["Ga", 0.6676, 0.8375, 0.6316], ["Ga", 0.4998, 0.0038, 0.6315], ["Ga", 0.6654, 0.3381, 0.6309], ["Ga", 0.8389, 0.6729, 0.6299], ["Ga", 0.8342, 0.1713, 0.6297], ["N", 0.1684, 0.6671, 0.6154], ["N", 0.3351, 0.0032, 0.6151], ["N", 0.1698, 0.1695, 0.6156], ["N", 0.3359, 0.5046, 0.6158], ["N", 0.5017, 0.8375, 0.6165], ["N", 0.5022, 0.3401, 0.6159], ["N", 0.6718, 0.6736, 0.616], ["N", 0.8326, 0.0031, 0.6158], ["N", 0.666, 0.1714, 0.6166], ["N", 0.8345, 0.5024, 0.6163], ["N", 0.0031, 0.8365, 0.6151], ["N", 0.0014, 0.3366, 0.6155], ["Ga", 0.167, 0.6662, 0.5718], ["Ga", 0.334, 0.0006, 0.5717], ["Ga", 0.1675, 0.167, 0.5718], ["Ga", 0.334, 0.501, 0.5719], ["Ga", 0.5005, 0.8341, 0.5724], ["Ga", 0.5005, 0.3344, 0.572], ["Ga", 0.6677, 0.6681, 0.5722], ["Ga", 0.8326, 1.0, 0.572], ["Ga", 0.6661, 0.1671, 0.5724], ["Ga", 0.8334, 0.5001, 0.5722], ["Ga", 0.0003, 0.8335, 0.5715], ["Ga", 0.0001, 0.3339, 0.5718], ["N", 0.0, 0.5, 0.5574], ["N", 0.1667, 0.8333, 0.5574], ["N", 0.0, 0.0, 0.5574], ["N", 0.1667, 0.3333, 0.5574], ["N", 0.3333, 0.6667, 0.5574], ["N", 0.3333, 0.1667, 0.5574], ["N", 0.5, 0.5, 0.5574], ["N", 0.6667, 0.8333, 0.5574], ["N", 0.5, 0.0, 0.5574], ["N", 0.6667, 0.3333, 0.5574], ["N", 0.8333, 0.6667, 0.5574], ["N", 0.8333, 0.1667, 0.5574], ["Ga", 0.0, 0.5, 0.5135], ["Ga", 0.1667, 0.8333, 0.5135], ["Ga", 0.0, 0.0, 0.5135], ["Ga", 0.1667, 0.3333, 0.5135], ["Ga", 0.3333, 0.6667, 0.5135], ["Ga", 0.3333, 0.1667, 0.5135], ["Ga", 0.5, 0.5, 0.5135], ["Ga", 0.6667, 0.8333, 0.5135], ["Ga", 0.5, 0.0, 0.5135], ["Ga", 0.6667, 0.3333, 0.5135], ["Ga", 0.8333, 0.6667, 0.5135], ["Ga", 0.8333, 0.1667, 0.5135], ["N", 0.1667, 0.6667, 0.4991], ["N", 0.3333, 1.0, 0.4991], ["N", 0.1667, 0.1667, 0.4991], ["N", 0.3333, 0.5, 0.4991], ["N", 0.5, 0.8333, 0.4991], ["N", 0.5, 0.3333, 0.4991], ["N", 0.6667, 0.6667, 0.4991], ["N", 0.8333, 1.0, 0.4991], ["N", 0.6667, 0.1667, 0.4991], ["N", 0.8333, 0.5, 0.4991], ["N", 0.0, 0.8333, 0.4991], ["N", 1.0, 0.3333, 0.4991], ["Ga", 0.1667, 0.6667, 0.4551], ["Ga", 0.3333, 1.0, 0.4551], ["Ga", 0.1667, 0.1667, 0.4551], ["Ga", 0.3333, 0.5, 0.4551], ["Ga", 0.5, 0.8333, 0.4551], ["Ga", 0.5, 0.3333, 0.4551], ["Ga", 0.6667, 0.6667, 0.4551], ["Ga", 0.8333, 1.0, 0.4551], ["Ga", 0.6667, 0.1667, 0.4551], ["Ga", 0.8333, 0.5, 0.4551], ["Ga", 0.0, 0.8333, 0.4551], ["Ga", 1.0, 0.3333, 0.4551], ["N", 0.0, 0.5, 0.4408], ["N", 0.1667, 0.8333, 0.4408], ["N", 0.0, 0.0, 0.4408], ["N", 0.1667, 0.3333, 0.4408], ["N", 0.3333, 0.6667, 0.4408], ["N", 0.3333, 0.1667, 0.4408], ["N", 0.5, 0.5, 0.4408], ["N", 0.6667, 0.8333, 0.4408], ["N", 0.5, 0.0, 0.4408], ["N", 0.6667, 0.3333, 0.4408], ["N", 0.8333, 0.6667, 0.4408], ["N", 0.8333, 0.1667, 0.4408], ["Ga", 0.0, 0.5, 0.3968], ["Ga", 0.1667, 0.8333, 0.3968], ["Ga", 0.0, 0.0, 0.3968], ["Ga", 0.1667, 0.3333, 0.3968], ["Ga", 0.3333, 0.6667, 0.3968], ["Ga", 0.3333, 0.1667, 0.3968], ["Ga", 0.5, 0.5, 0.3968], ["Ga", 0.6667, 0.8333, 0.3968], ["Ga", 0.5, 0.0, 0.3968], ["Ga", 0.6667, 0.3333, 0.3968], ["Ga", 0.8333, 0.6667, 0.3968], ["Ga", 0.8333, 0.1667, 0.3968], ["N", 0.1667, 0.6667, 0.3824], ["N", 0.3333, 1.0, 0.3824], ["N", 0.1667, 0.1667, 0.3824], ["N", 0.3333, 0.5, 0.3824], ["N", 0.5, 0.8333, 0.3824], ["N", 0.5, 0.3333, 0.3824], ["N", 0.6667, 0.6667, 0.3824], ["N", 0.8333, 1.0, 0.3824], ["N", 0.6667, 0.1667, 0.3824], ["N", 0.8333, 0.5, 0.3824], ["N", 0.0, 0.8333, 0.3824], ["N", 1.0, 0.3333, 0.3824], ["H", 0.3333, 1.0, 0.3595], ["H", 0.1667, 0.1667, 0.3595], ["H", 0.3333, 0.5, 0.3595], ["H", 0.5, 0.8333, 0.3595], ["H", 0.6667, 0.6667, 0.3595], ["H", 0.6667, 0.1667, 0.3595], ["H", 0.8333, 0.5, 0.3595], ["H", 0.0, 0.8333, 0.3595], ["H", 1.0, 0.3333, 0.3595], ["Ga", 0.9984, 0.4981, 0.0009], ["Ga", 0.1658, 0.8291, 0.0015], ["Ga", 0.9985, 0.9985, 0.9987], ["Ga", 0.1647, 0.3289, 0.0], ["Ga", 0.332, 0.6619, 0.9996], ["Ga", 0.3307, 0.1627, 0.0011], ["Ga", 0.4986, 0.4971, 0.9988], ["Ga", 0.6623, 0.8267, 0.0005], ["Ga", 0.5007, 0.9963, 0.0005], ["Ga", 0.6647, 0.3304, 0.9995], ["Ga", 0.8301, 0.6641, 0.999], ["Ga", 0.8304, 0.1631, 0.0002], ["N", 0.166, 0.6622, 0.0149], ["N", 0.3335, 0.9971, 0.0147], ["N", 0.1652, 0.1636, 0.0146], ["N", 0.3325, 0.4962, 0.014], ["N", 0.4964, 0.829, 0.0146], ["N", 0.4988, 0.3308, 0.0139], ["N", 0.6646, 0.6611, 0.0147], ["N", 0.8303, 0.9959, 0.0138], ["N", 0.6647, 0.1649, 0.0145], ["N", 0.8311, 0.4977, 0.0139], ["N", 0.9979, 0.8304, 0.0134], ["N", 0.9984, 0.3309, 0.0144], ["Ga", 0.167, 0.666, 0.0585], ["Ga", 0.3339, 0.9999, 0.0584], ["Ga", 0.1664, 0.1663, 0.0582], ["Ga", 0.3336, 0.4996, 0.0578], ["Ga", 0.4994, 0.8327, 0.0583], ["Ga", 0.5002, 0.3336, 0.0579], ["Ga", 0.6664, 0.6656, 0.0581], ["Ga", 0.8331, 0.9995, 0.0578], ["Ga", 0.6665, 0.1668, 0.0582], ["Ga", 0.8329, 0.4999, 0.058], ["Ga", 0.9993, 0.833, 0.0577], ["Ga", 0.0001, 0.3331, 0.0582], ["N", 0.0, 0.5, 0.0727], ["N", 0.1667, 0.8333, 0.0727], ["N", 0.0, 0.0, 0.0727], ["N", 0.1667, 0.3333, 0.0727], ["N", 0.3333, 0.6667, 0.0727], ["N", 0.3333, 0.1667, 0.0727], ["N", 0.5, 0.5, 0.0727], ["N", 0.6667, 0.8333, 0.0727], ["N", 0.5, 0.0, 0.0727], ["N", 0.6667, 0.3333, 0.0727], ["N", 0.8333, 0.6667, 0.0727], ["N", 0.8333, 0.1667, 0.0727], ["Ga", 0.0, 0.5, 0.1167], ["Ga", 0.1667, 0.8333, 0.1167], ["Ga", 0.0, 0.0, 0.1167], ["Ga", 0.1667, 0.3333, 0.1167], ["Ga", 0.3333, 0.6667, 0.1167], ["Ga", 0.3333, 0.1667, 0.1167], ["Ga", 0.5, 0.5, 0.1167], ["Ga", 0.6667, 0.8333, 0.1167], ["Ga", 0.5, 0.0, 0.1167], ["Ga", 0.6667, 0.3333, 0.1167], ["Ga", 0.8333, 0.6667, 0.1167], ["Ga", 0.8333, 0.1667, 0.1167], ["N", 0.1667, 0.6667, 0.131], ["N", 0.3333, 1.0, 0.131], ["N", 0.1667, 0.1667, 0.131], ["N", 0.3333, 0.5, 0.131], ["N", 0.5, 0.8333, 0.131], ["N", 0.5, 0.3333, 0.131], ["N", 0.6667, 0.6667, 0.131], ["N", 0.8333, 1.0, 0.131], ["N", 0.6667, 0.1667, 0.131], ["N", 0.8333, 0.5, 0.131], ["N", 0.0, 0.8333, 0.131], ["N", 1.0, 0.3333, 0.131], ["Ga", 0.1667, 0.6667, 0.175], ["Ga", 0.3333, 1.0, 0.175], ["Ga", 0.1667, 0.1667, 0.175], ["Ga", 0.3333, 0.5, 0.175], ["Ga", 0.5, 0.8333, 0.175], ["Ga", 0.5, 0.3333, 0.175], ["Ga", 0.6667, 0.6667, 0.175], ["Ga", 0.8333, 1.0, 0.175], ["Ga", 0.6667, 0.1667, 0.175], ["Ga", 0.8333, 0.5, 0.175], ["Ga", 0.0, 0.8333, 0.175], ["Ga", 1.0, 0.3333, 0.175], ["N", 0.0, 0.5, 0.1894], ["N", 0.1667, 0.8333, 0.1894], ["N", 0.0, 0.0, 0.1894], ["N", 0.1667, 0.3333, 0.1894], ["N", 0.3333, 0.6667, 0.1894], ["N", 0.3333, 0.1667, 0.1894], ["N", 0.5, 0.5, 0.1894], ["N", 0.6667, 0.8333, 0.1894], ["N", 0.5, 0.0, 0.1894], ["N", 0.6667, 0.3333, 0.1894], ["N", 0.8333, 0.6667, 0.1894], ["N", 0.8333, 0.1667, 0.1894], ["Ga", 0.0, 0.5, 0.2333], ["Ga", 0.1667, 0.8333, 0.2333], ["Ga", 0.0, 0.0, 0.2333], ["Ga", 0.1667, 0.3333, 0.2333], ["Ga", 0.3333, 0.6667, 0.2333], ["Ga", 0.3333, 0.1667, 0.2333], ["Ga", 0.5, 0.5, 0.2333], ["Ga", 0.6667, 0.8333, 0.2333], ["Ga", 0.5, 0.0, 0.2333], ["Ga", 0.6667, 0.3333, 0.2333], ["Ga", 0.8333, 0.6667, 0.2333], ["Ga", 0.8333, 0.1667, 0.2333], ["N", 0.1667, 0.6667, 0.2477], ["N", 0.3333, 1.0, 0.2477], ["N", 0.1667, 0.1667, 0.2477], ["N", 0.3333, 0.5, 0.2477], ["N", 0.5, 0.8333, 0.2477], ["N", 0.5, 0.3333, 0.2477], ["N", 0.6667, 0.6667, 0.2477], ["N", 0.8333, 1.0, 0.2477], ["N", 0.6667, 0.1667, 0.2477], ["N", 0.8333, 0.5, 0.2477], ["N", 0.0, 0.8333, 0.2477], ["N", 1.0, 0.3333, 0.2477], ["H", 0.3333, 1.0, 0.2706], ["H", 0.1667, 0.1667, 0.2706], ["H", 0.3333, 0.5, 0.2706], ["H", 0.5, 0.8333, 0.2706], ["H", 0.6667, 0.6667, 0.2706], ["H", 0.6667, 0.1667, 0.2706], ["H", 0.8333, 0.5, 0.2706], ["H", 0.0, 0.8333, 0.2706], ["H", 1.0, 0.3333, 0.2706], ["Sc", 0.1698, 0.1651, 0.6894], ["Zr", 0.9568, 0.1933, 0.7569], ["Zr", 0.1758, 0.666, 0.9317], ["O", 0.4675, 0.8281, 0.726], ["Sc", 0.8299, 0.5028, 0.9329], ["O", 0.5406, 0.4094, 0.7292], ["Zr", 0.1295, 0.4687, 0.8089], ["Sc", 0.7729, 0.8541, 0.867], ["Sc", 0.2126, 0.7279, 0.7625], ["O", 0.2405, 0.8847, 0.7895], ["O", 0.1906, 0.8217, 0.9606], ["O", 0.6248, 0.6626, 0.8461], ["O", 0.831, 0.1767, 0.6712], ["O", 0.5135, 0.3545, 0.8409], ["O", 0.9852, 0.3226, 0.8415], ["O", 0.6552, 0.1892, 0.8439], ["Zr", 0.1554, 0.4762, 0.6997], ["O", 0.135, 0.5976, 0.8434], ["O", 0.1683, 0.1686, 0.8395], ["O", 0.5115, 0.9967, 0.9584], ["O", 0.983, 0.9869, 0.8866], ["O", 0.5302, 0.545, 0.6712], ["O", 0.9981, 0.0103, 0.6697], ["O", 0.6593, 0.6766, 0.724], ["Zr", 0.8475, 0.4598, 0.7656], ["O", 0.0294, 0.1415, 0.7204], ["Sc", 0.5267, 0.2053, 0.8109], ["O", 0.4089, 0.0321, 0.7307], ["Zr", 0.5219, 0.0275, 0.8671], ["O", 0.6435, 0.739, 0.7872], ["O", 0.3748, 0.0333, 0.8389], ["O", 0.4696, 0.8414, 0.8444], ["O", 0.1538, 0.3237, 0.9585], ["Zr", 0.3306, 0.8686, 0.6997], ["Sc", 0.2322, 0.0189, 0.7558], ["O", 0.8896, 0.3092, 0.7841], ["Sc", 0.4798, 0.3153, 0.9315], ["O", 0.0486, 0.5721, 0.7808], ["Zr", 0.506, 0.6963, 0.7015], ["O", 0.0086, 0.6367, 0.9044], ["O", 0.81, 0.6478, 0.9573], ["Sc", 0.3168, 0.4725, 0.9297], ["O", 0.6251, 0.0182, 0.903], ["Sc", 0.4809, 0.2172, 0.7078], ["O", 0.3401, 0.671, 0.6728], ["O", 0.4772, 0.6327, 0.9113], ["O", 0.3022, 0.4867, 0.8306], ["Sc", 0.0186, 0.688, 0.6986], ["O", 0.6288, 0.787, 0.9609], ["O", 0.3353, 0.1753, 0.7923], ["Sc", 0.3407, 0.3323, 0.8219], ["Sc", 0.9979, 0.1511, 0.8616], ["Sc", 0.4799, 0.6744, 0.8183], ["O", 0.8597, 0.0515, 0.7887], ["Sc", 0.6741, 0.1697, 0.932], ["O", 0.1478, 0.494, 0.9088], ["Sc", 0.5937, 0.0436, 0.7461], ["O", 0.845, 0.5231, 0.7209], ["O", 0.4768, 0.0028, 0.6722], ["O", 0.008, 0.0119, 0.9583], ["O", 0.3188, 0.6436, 0.9578], ["O", 0.771, 0.0584, 0.7314], ["Sc", 0.2784, 0.8018, 0.8289], ["O", 0.6605, 0.3539, 0.6736], ["Sc", 0.8175, 0.3235, 0.6974], ["Sc", 0.3261, 0.3604, 0.7512], ["O", 0.1762, 0.9699, 0.9106], ["O", 0.6659, 0.8476, 0.6738], ["Zr", 0.159, 0.9955, 0.8212], ["O", 0.8257, 0.1811, 0.9593], ["Zr", 0.6733, 0.5185, 0.8624], ["O", 0.7066, 0.8489, 0.9081], ["O", 0.8384, 0.5016, 0.8531], ["O", 0.1555, 0.3326, 0.7762], ["Zr", 0.3369, 0.9917, 0.9345], ["O", 0.6633, 0.3315, 0.9571], ["O", 0.9831, 0.3645, 0.7254], ["O", 0.2889, 0.1882, 0.7276], ["O", 0.3342, 0.1491, 0.9594], ["O", 0.997, 0.507, 0.9586], ["O", 0.6643, 0.3942, 0.7847], ["O", 0.3074, 0.2968, 0.9126], ["O", 0.3403, 0.8309, 0.9099], ["Zr", 0.6693, 0.6734, 0.9282], ["O", 0.4455, 0.4699, 0.7856], ["Zr", 0.1129, 0.1133, 0.9233], ["O", 0.8546, 0.6725, 0.6717], ["Sc", 0.9924, 0.3244, 0.936], ["O", 0.9351, 0.884, 0.8322], ["O", 0.6015, 0.0902, 0.7886], ["Sc", 0.53, 0.8339, 0.9271], ["O", 0.6422, 0.4704, 0.9078], ["O", 0.171, 0.3372, 0.6705], ["O", 0.4887, 0.4809, 0.9569], ["O", 0.003, 0.499, 0.6725], ["O", 0.0641, 0.9803, 0.7794], ["Sc", 0.8624, 0.8635, 0.7919], ["Sc", 0.7791, 0.1483, 0.8159], ["O", 0.1697, 0.8174, 0.6693], ["Zr", 0.6385, 0.5721, 0.7668], ["O", 0.4899, 0.1507, 0.9088], ["Sc", 0.0213, 0.822, 0.884], ["O", 0.0206, 0.2174, 0.9039], ["O", 0.1327, 0.8363, 0.8489], ["O", 0.1798, 0.655, 0.7179], ["O", 0.3332, 0.5078, 0.7218], ["O", 0.8411, 0.6584, 0.7745], ["O", 0.8432, 0.3456, 0.9091], ["O", 0.3102, 0.6771, 0.7945], ["O", 0.8092, 0.7042, 0.889], ["Sc", 0.8422, 0.0242, 0.6936], ["O", 0.6684, 0.2397, 0.7278], ["Zr", 0.6808, 0.537, 0.696], ["Zr", 0.9824, 0.4708, 0.8719], ["O", 0.1465, 0.8479, 0.728], ["O", 0.3455, 0.1783, 0.6711], ["O", 0.797, 0.0346, 0.8495]]}, "definitions": "The barrier for holes is the channel's valence edge less the insulator's, and that for electrons is the insulator's conduction edge less the channel's. By our own rule, the glass's valence edge passes over one filled level for every 20 anions, which in oxides usually puts it 0.2 to 0.7 eV under the highest, and with nitrogen can put it further. Its conduction edge passes over up to as many empty levels that are spread over fewer than ten atoms.", "run_times": ["r²SCAN and HSE06 on the channel's crystal (4 atoms): 11 s on 16 vCPUs (Intel Xeon).", "melt, quench and vibrations of the glass with PET-MAD, 6 runs (108 atoms): 1,836 to 2,384 s each on 4 vCPUs (AMD EPYC).", "r²SCAN relaxation of the glass in the DFT code, 6 runs (108 atoms): 117 to 609 s each on 16 vCPUs (AMD EPYC, Intel Xeon).", "levels of the glass in the DFT code, once with HSE06 and twice with dielectric-dependent PBE0, 6 runs (108 atoms): 247 to 283 s each on 16 vCPUs (AMD EPYC).", "melt and quench of the insulator on the channel with PET-MAD, 10 runs (285 atoms): 759 to 3,774 s each on 16 vCPUs (AMD EPYC, Intel Xeon).", "r²SCAN relaxation of the stack in the DFT code, 10 runs (375 atoms): 328 to 643 s each on 16 vCPUs (AMD EPYC, Intel Xeon)."]}